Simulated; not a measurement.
{"subject": "Diffusion of O as an interstitial, at charge 0, along the Σ9 (221)[1-10] symmetric tilt boundary of Si (diamond)", "series": ["Interstitials diffusing along the Σ9 (221)[1-10] symmetric tilt boundary of Si (diamond), in which the moving element or its charge changes", "Diffusion of O as an interstitial, at charge 0, along grain boundaries of Si (diamond), in which the boundary changes"], "method": "Plane-wave PAW r²SCAN, at a cutoff of 540 eV, with no spin–orbit coupling, zero-point energy, tunnelling or entropy. The periodic cell has 204 sites and one defect, 11.5 Å from its images. Its size is fixed, as are the atoms at its second boundary, 15.5 Å away. The perfect crystal's cell has 216 sites, and meshes that are about as dense. A learned potential proposed the defect's forms and the hops between them, some of several atoms at once, within about 4.5 Å of the boundary. An optimiser of ours then relaxed on r²SCAN's forces the forms that might be lowest, and the forms and saddles of the lowest routes, aiming at 0.03 eV/Å, on 4 k-points and with a Gaussian smearing of 0.01 eV. Those runs had no spin. For some lesser hop it found only a path that stays under the route's top, and no saddle. Hops in which atoms pass from site to site in a ring round the cell were left out. Each relaxed hop was traced from end to end, in steps that move no atom by more than about 0.7 Å, so a short one may have no points but its ends and its top. No frequencies were calculated. Each energy is a single point on 4 k-points, with a search for lower electronic states, extrapolated from a smearing of 0.01 eV. In the hybrids that search is the program's lighter one. The other methods are such single points on r²SCAN's deciding structures, on 4 k-points, scaled to their own volume of Si: HSE06 (510 eV, lengths × 0.999), DD-PBE0 (510 eV, lengths × 1.0024) and PBEsol (510 eV, lengths × 0.9978). Lengths, charges and moments are r²SCAN's. DD-PBE0 is a dielectric-dependent hybrid, whose share of exact exchange, 0.085, is one over r²SCAN's electronic permittivity of the host. Levels are means over the k-points, counted from the perfect crystal's valence edge. One with little share near the defect is the host's. A route is a chain of hops that carries O on without end, at least partly along the named direction, and its migration barrier is its highest point over that defect's lowest form. Each migration barrier counts from the lowest state in its own cell, so where the boundary binds the mover it can have a higher one than the crystal and still carry more.", "known_errors": "In random cases with a gap, a second search, twice as hard and on another potential, changed the easiest direction's value by 0.14 eV on average (10% of the mean value), and by over 0.1 eV in 2 of 12, and the other direction's by 0.05 eV on average (3% of the mean value), and by over 0.1 eV in 1 of 10. In tests, mostly of metals' grain boundaries, a new search in a cell of about twice the area changed the easiest direction's value by 0.15 eV on average (8% of the mean value), and by over 0.1 eV in 7 of 12, and the other direction's by 0.13 eV on average (6% of the mean value), and by over 0.1 eV in 3 of 11. One ordered boundary or interface at 0 K isn't a real one, which is more disordered and has many routes.", "lab_check": "Too few measurements could be compared to pass or fail our migration barriers in semiconductors. The mean error of r²SCAN was 1.39 eV for 5 activation energies of guests in polycrystalline Si, two of them of one guest (51% of their size, with 4 of ours too low). A dopant's measured one includes the cost of forming the defect that carries it, which a migration barrier doesn't. Counted instead from the dopant on its site, as we did only afterwards, As's two values are 30 and 33% too low.", "clean_boundary": {"method": "r²SCAN", "crystal": "diamond", "sigma": 9, "disorientation_deg": 38.94, "energy_J_m2": 0.226, "excess_volume_A": 0.08, "roomiest_hole_radius_A": 2.63, "roomiest_hole_radius_in_the_bulk_A": 2.36, "repeat_in_coincidence_cells": 1, "found_by": "A search of 747 trials on interatomic potentials, ranked by the learned PET-MAD, varied the grains' slide, the boundary's number of atoms and its repeat, at the crystal's composition. r²SCAN relaxed the lowest candidates, and this is the lowest of those that ended soundly, or the simplest that ties with it."}, "gap_of_the_perfect_crystal_eV": {"r²SCAN": 0.77, "HSE06": 1.14, "DD-PBE0": 0.99, "PBEsol": 0.47}, "in_the_perfect_crystal": [{"defect": "O as an interstitial", "searched": {"PET-MAD": {"starts": 53, "forms": 3, "paths": 17}, "r²SCAN": {"forms": 1, "further_tops_looked_at": 1}}, "forms": [{"form": "A", "O": {"neighbours_A": {"Si": [1.61, 1.61]}, "next_atom_beyond_those_A": 3.01, "Voronoi_volume_A3": 18.9, "Bader_charge_e": -1.73}, "levels": {"r²SCAN": {"highest_filled": {"eV": -0.15, "share_near_the_defect": 0.03}, "lowest_empty": {"eV": 0.96, "share_near_the_defect": 0.04}}, "HSE06": {"highest_filled": {"eV": -0.15, "share_near_the_defect": 0.03}, "lowest_empty": {"eV": 1.33, "share_near_the_defect": 0.04}}}, "over_the_lowest_form_eV": {"r²SCAN": 0.0}}], "main_hops": [], "lowest_route_in_any_direction": "None was finished."}], "at_the_boundary": [{"defect": "O as an interstitial", "searched": {"PET-MAD": {"starts": 113, "forms": 29, "paths": 757}, "r²SCAN": {"forms": 20, "paths": 15, "further_tops_looked_at": 44}}, "forms": [{"form": "A", "O": {"height_A": 0.84, "neighbours_A": {"Si": [1.64, 1.65]}, "next_atom_beyond_those_A": 2.89, "Voronoi_volume_A3": 20.0}, "levels": {"r²SCAN": {"highest_filled": {"eV": -0.29, "share_near_the_defect": 0.03}, "lowest_empty": {"eV": 1.07, "share_near_the_defect": 0.02}}, "HSE06": {"highest_filled": {"eV": -0.29, "share_near_the_defect": 0.03}, "lowest_empty": {"eV": 1.44, "share_near_the_defect": 0.02}}}, "over_the_lowest_form_eV": {"r²SCAN": 0.0}}, {"form": "B", "O": {"height_A": 0.17, "neighbours_A": {"Si": [1.65, 1.65]}, "next_atom_beyond_those_A": 3.0, "Voronoi_volume_A3": 19.6}, "levels": {"r²SCAN": {"highest_filled": {"eV": -0.29, "share_near_the_defect": 0.02}, "lowest_empty": {"eV": 1.07, "share_near_the_defect": 0.03}}, "HSE06": {"highest_filled": {"eV": -0.29, "share_near_the_defect": 0.02}, "lowest_empty": {"eV": 1.44, "share_near_the_defect": 0.03}}}, "over_the_lowest_form_eV": {"r²SCAN": 0.05}}, {"form": "C", "O": {"height_A": 0.73, "neighbours_A": {"Si": [1.63, 1.63]}, "next_atom_beyond_those_A": 2.85, "Voronoi_volume_A3": 17.5}, "levels": {"r²SCAN": {"highest_filled": {"eV": -0.3, "share_near_the_defect": 0.02}, "lowest_empty": {"eV": 1.08, "share_near_the_defect": 0.03}}}, "over_the_lowest_form_eV": {"r²SCAN": 0.51}}, {"form": "D", "O": {"height_A": 0.73, "neighbours_A": {"Si": [1.62, 1.63]}, "next_atom_beyond_those_A": 2.85, "Voronoi_volume_A3": 17.6}, "levels": {"r²SCAN": {"highest_filled": {"eV": -0.29, "share_near_the_defect": 0.03}, "lowest_empty": {"eV": 1.07, "share_near_the_defect": 0.03}}}, "over_the_lowest_form_eV": {"r²SCAN": 0.51}}, {"form": "E", "O": {"height_A": 2.58, "neighbours_A": {"Si": [1.63, 1.63]}, "next_atom_beyond_those_A": 2.78, "Voronoi_volume_A3": 17.6}, "levels": {"r²SCAN": {"highest_filled": {"eV": -0.3, "share_near_the_defect": 0.02}, "lowest_empty": {"eV": 1.08, "share_near_the_defect": 0.02}}}, "over_the_lowest_form_eV": {"r²SCAN": 0.59}}, {"form": "F", "O": {"height_A": 0.95, "neighbours_A": {"Si": [1.62, 1.62]}, "next_atom_beyond_those_A": 2.85, "Voronoi_volume_A3": 19.4}, "levels": {"r²SCAN": {"highest_filled": {"eV": -0.29, "share_near_the_defect": 0.03}, "lowest_empty": {"eV": 1.09, "share_near_the_defect": 0.02}}}, "over_the_lowest_form_eV": {"r²SCAN": 0.67}}, {"form": "G", "O": {"height_A": 2.38, "neighbours_A": {"Si": [1.63, 1.63]}, "next_atom_beyond_those_A": 2.81, "Voronoi_volume_A3": 16.7}, "levels": {"r²SCAN": {"highest_filled": {"eV": -0.3, "share_near_the_defect": 0.03}, "lowest_empty": {"eV": 1.06, "share_near_the_defect": 0.05}}}, "over_the_lowest_form_eV": {"r²SCAN": 0.83}}, {"form": "H", "O": {"height_A": 0.54, "neighbours_A": {"Si": [1.61, 1.62]}, "next_atom_beyond_those_A": 2.95, "Voronoi_volume_A3": 20.5}, "levels": {"r²SCAN": {"highest_filled": {"eV": -0.29, "share_near_the_defect": 0.03}, "lowest_empty": {"eV": 1.06, "share_near_the_defect": 0.04}}}, "over_the_lowest_form_eV": {"r²SCAN": 0.89}}, {"form": "I", "O": {"height_A": 3.9, "neighbours_A": {"Si": [1.61, 1.62]}, "next_atom_beyond_those_A": 2.79, "Voronoi_volume_A3": 18.0}, "levels": {"r²SCAN": {"highest_filled": {"eV": -0.29, "share_near_the_defect": 0.03}, "lowest_empty": {"eV": 1.07, "share_near_the_defect": 0.04}}}, "over_the_lowest_form_eV": {"r²SCAN": 0.93}}], "main_hops": [{"hop": 1, "between_forms": ["D", "C"], "atoms_that_move_A": [["O", 1.59]], "O_at_the_top": {"height_A": 0.44, "neighbours_A": {"Si": [1.72, 1.87, 1.88]}, "next_atom_beyond_those_A": 3.04, "Voronoi_volume_A3": 14.7}, "levels": {"r²SCAN": {"highest_filled": {"eV": 0.22, "share_near_the_defect": 0.62}, "lowest_empty": {"eV": 0.84, "share_near_the_defect": 0.57}}, "HSE06": {"highest_filled": {"eV": 0.39, "share_near_the_defect": 0.64}, "lowest_empty": {"eV": 1.2, "share_near_the_defect": 0.55}}}, "top_over_its_two_ends_eV": {"r²SCAN": [2.15, 2.15]}, "top_over_the_lowest_form_eV": {"r²SCAN": 2.66}}, {"hop": 2, "between_forms": ["G", "I"], "atoms_that_move_A": [["O", 2.04]], "O_at_the_top": {"height_A": 3.33, "neighbours_A": {"Si": [1.73, 1.74, 1.92]}, "next_atom_beyond_those_A": 3.09, "Voronoi_volume_A3": 14.8}, "levels": {"r²SCAN": {"highest_filled": {"eV": 0.21, "share_near_the_defect": 0.58}, "lowest_empty": {"eV": 0.93, "share_near_the_defect": 0.42}}}, "top_over_its_two_ends_eV": {"r²SCAN": [2.05, 1.94]}, "top_over_the_lowest_form_eV": {"r²SCAN": 2.88}}, {"hop": 3, "between_forms": ["H", "A"], "atoms_that_move_A": [["O", 1.42]], "O_at_the_top": {"height_A": 0.3, "neighbours_A": {"Si": [1.8, 1.81, 1.88]}, "next_atom_beyond_those_A": 3.13, "Voronoi_volume_A3": 17.8}, "levels": {"r²SCAN": {"highest_filled": {"eV": 0.35, "share_near_the_defect": 0.6}, "lowest_empty": {"eV": 0.86, "share_near_the_defect": 0.53}}}, "top_over_its_two_ends_eV": {"r²SCAN": [2.0, 2.89]}, "top_over_the_lowest_form_eV": {"r²SCAN": 2.89}}, {"hop": 4, "between_forms": ["F", "H"], "atoms_that_move_A": [["O", 1.54]], "O_at_the_top": {"height_A": 0.65, "neighbours_A": {"Si": [1.77, 1.79, 1.8]}, "next_atom_beyond_those_A": 3.11, "Voronoi_volume_A3": 16.5, "moment_muB": 0.0}, "levels": {"r²SCAN": {"highest_filled": {"eV": 0.34, "share_near_the_defect": 0.58}, "lowest_empty": {"eV": 0.86, "share_near_the_defect": 0.51}}, "HSE06": {"highest_filled": {"eV": 0.47, "share_near_the_defect": 0.6}, "lowest_empty": {"eV": 1.22, "share_near_the_defect": 0.51}}}, "top_over_its_two_ends_eV": {"r²SCAN": [2.34, 2.12]}, "top_over_the_lowest_form_eV": {"r²SCAN": 3.01}}, {"hop": 5, "between_forms": ["E", "I"], "atoms_that_move_A": [["O", 1.77]], "O_at_the_top": {"height_A": 3.62, "neighbours_A": {"Si": [1.74, 1.74, 1.94]}, "next_atom_beyond_those_A": 3.06, "Voronoi_volume_A3": 14.9}, "levels": {"r²SCAN": {"highest_filled": {"eV": 0.37, "share_near_the_defect": 0.54}, "lowest_empty": {"eV": 0.94, "share_near_the_defect": 0.41}}, "HSE06": {"highest_filled": {"eV": 0.52, "share_near_the_defect": 0.55}, "lowest_empty": {"eV": 1.32, "share_near_the_defect": 0.4}}}, "top_over_its_two_ends_eV": {"r²SCAN": [2.46, 2.12]}, "top_over_the_lowest_form_eV": {"r²SCAN": 3.06}}], "lowest_route_along_[1-10]": {"hops_in_a_repeat": 3, "repeat_A": {"[1-10]": 3.85, "[11-4]": 0.0}, "highest_hop": 1, "migration_barrier_eV": {"r²SCAN": 2.66, "HSE06": 2.82, "DD-PBE0": 2.56, "PBEsol": 2.15}}, "lowest_route_along_[11-4]": {"hops_in_a_repeat": 12, "repeat_A": {"[1-10]": 7.7, "[11-4]": 11.55}, "highest_hop": 5, "migration_barrier_eV": {"r²SCAN": 3.06, "HSE06": 3.11, "DD-PBE0": 2.92, "PBEsol": 2.58}}}], "result": {"along [1-10]": {"migration_barrier_eV": {"r²SCAN": 2.66, "HSE06": 2.82, "DD-PBE0": 2.56, "PBEsol": 2.15}}, "along [11-4]": {"migration_barrier_eV": {"r²SCAN": 3.06, "HSE06": 3.11, "DD-PBE0": 2.92, "PBEsol": 2.58}}, "segregation_energy_eV_negative_if_bound": {"r²SCAN": -0.51, "HSE06": -0.5, "DD-PBE0": -0.48, "PBEsol": -0.45}, "easiest_top_over_the_lowest_state_in_the_perfect_crystal_eV": {"r²SCAN": 2.15, "HSE06": 2.32, "DD-PBE0": 2.08, "PBEsol": 1.7}, "log10_rates": {"about": "The common logarithm of (kT/h) exp(−E/kT), per second, with that migration barrier as E. The prefactor is assumed, and entropies and correlation are left out, so it may be off by a few powers of ten. It's for a defect that is already there.", "at_400_C": {"easiest direction": {"r²SCAN": -6.8, "HSE06": -8.0, "DD-PBE0": -6.0, "PBEsol": -2.9, "spread": 5.1}}, "at_1000_C": {"easiest direction": {"r²SCAN": 2.9, "HSE06": 2.3, "DD-PBE0": 3.3, "PBEsol": 4.9, "spread": 2.6}}}}, "structures": {"of": "O as an interstitial, at the boundary, relaxed in r²SCAN", "cell_A": [[11.549, 0.0, 0.0], [0.0, 11.549, 0.0], [0.0, 0.0, 31.0026]], "boundary_at_z_A": 15.5, "symbols": "Si Si Si Si Si Si Si Si Si Si Si Si Si Si Si Si Si Si Si Si Si Si Si Si Si Si Si Si Si Si Si Si Si Si Si Si Si Si Si Si Si Si Si Si Si Si Si Si Si Si Si Si Si Si Si Si Si Si Si Si Si Si Si Si Si Si Si Si Si Si Si Si Si Si Si Si Si Si Si Si Si Si Si Si Si Si Si Si Si Si Si Si Si Si Si Si Si Si Si Si Si Si Si Si Si Si Si Si Si Si Si Si Si Si Si Si Si Si Si Si Si Si Si Si Si Si Si Si Si Si Si Si Si Si Si Si Si Si Si Si Si Si Si Si Si Si Si Si Si Si Si Si Si Si Si Si Si Si Si Si Si Si Si Si Si Si Si Si Si Si Si Si Si Si Si Si Si Si Si Si Si Si Si Si Si Si Si Si Si Si Si Si Si Si Si Si Si Si Si Si Si Si Si Si O", "lowest_form_A": [[2.89, 6.93, 0.26], [0.96, 5.62, 0.68], [0.96, 10.05, 1.24], [2.89, 8.79, 1.65], [2.89, 3.01, 29.35], [0.96, 4.27, 29.76], [0.96, 11.39, 30.32], [2.89, 1.16, 30.74], [6.74, 6.93, 0.26], [4.81, 5.62, 0.68], [4.81, 10.05, 1.24], [6.74, 8.79, 1.65], [6.74, 3.01, 29.35], [4.81, 4.27, 29.76], [4.81, 11.39, 30.32], [6.74, 1.16, 30.74], [10.59, 6.93, 0.26], [8.66, 5.62, 0.68], [8.66, 10.05, 1.24], [10.59, 8.79, 1.65], [10.59, 3.01, 29.35], [8.66, 4.27, 29.76], [8.66, 11.39, 30.32], [10.59, 1.16, 30.74], [2.89, 1.53, 2.09], [0.96, 0.33, 2.68], [0.96, 4.83, 2.9], [2.89, 3.54, 3.32], [2.89, 8.04, 3.89], [0.96, 6.74, 4.31], [0.96, 11.2, 4.89], [2.89, 9.93, 5.3], [2.89, 2.88, 5.62], [0.96, 1.62, 6.14], [0.96, 6.09, 6.58], [2.89, 4.79, 7.0], [2.89, 9.3, 7.54], [0.96, 8.02, 7.94], [0.96, 0.95, 8.4], [2.89, 11.23, 8.9], [2.89, 4.14, 9.27], [0.96, 2.86, 9.72], [0.96, 7.39, 10.18], [2.89, 6.12, 10.55], [2.89, 10.57, 11.18], [0.96, 9.28, 11.6], [0.96, 2.17, 11.96], [2.88, 0.94, 12.58], [2.9, 5.46, 12.76], [0.96, 4.19, 13.09], [0.96, 8.54, 13.85], [2.87, 7.26, 14.26], [2.86, 0.19, 14.83], [0.96, 10.4, 15.24], [0.96, 4.61, 16.06], [2.9, 5.94, 16.22], [2.87, 1.52, 16.78], [0.96, 2.73, 17.38], [0.96, 10.02, 17.61], [2.88, 11.22, 18.21], [2.89, 6.73, 18.44], [0.96, 8.02, 18.85], [0.96, 3.5, 19.57], [2.89, 4.82, 19.85], [2.88, 0.33, 20.44], [0.96, 1.58, 20.9], [0.96, 8.67, 21.15], [2.89, 9.91, 21.71], [2.89, 5.47, 22.12], [0.96, 6.76, 22.54], [0.96, 2.23, 23.12], [2.89, 3.53, 23.47], [2.88, 10.56, 23.99], [0.96, 0.3, 24.46], [0.96, 7.41, 24.82], [2.89, 8.66, 25.38], [2.89, 4.16, 25.71], [0.96, 5.44, 26.09], [0.96, 0.96, 26.72], [2.89, 2.27, 27.11], [2.89, 9.32, 27.68], [0.96, 10.6, 28.11], [0.96, 6.1, 28.31], [2.89, 7.31, 28.91], [6.74, 1.53, 2.09], [4.81, 0.33, 2.7], [4.81, 4.83, 2.9], [6.74, 3.54, 3.33], [6.74, 8.05, 3.89], [4.81, 6.74, 4.3], [4.81, 11.22, 4.91], [6.74, 9.94, 5.3], [6.74, 2.88, 5.63], [4.81, 1.63, 6.19], [4.82, 6.09, 6.57], [6.74, 4.79, 7.02], [6.74, 9.31, 7.54], [4.82, 8.02, 7.93], [4.81, 0.98, 8.47], [6.73, 11.23, 8.91], [6.73, 4.14, 9.3], [4.81, 2.88, 9.86], [4.82, 7.39, 10.17], [6.73, 6.1, 10.58], [6.73, 10.58, 11.19], [4.81, 9.27, 11.6], [4.81, 2.23, 12.16], [6.73, 0.94, 12.6], [6.73, 5.45, 12.8], [4.81, 4.24, 13.4], [4.79, 8.54, 13.85], [6.73, 7.29, 14.26], [6.73, 0.15, 14.82], [4.79, 10.4, 15.24], [4.81, 4.62, 15.77], [6.73, 5.93, 16.18], [6.73, 1.5, 16.75], [4.81, 2.76, 17.16], [4.8, 10.02, 17.6], [6.73, 11.22, 18.2], [6.73, 6.72, 18.42], [4.82, 8.02, 18.85], [4.81, 3.51, 19.41], [6.73, 4.81, 19.83], [6.73, 0.33, 20.43], [4.81, 1.61, 20.82], [4.81, 8.66, 21.15], [6.73, 9.92, 21.71], [6.73, 5.46, 22.1], [4.82, 6.76, 22.55], [4.81, 2.24, 23.06], [6.73, 3.53, 23.46], [6.73, 10.57, 23.99], [4.81, 0.32, 24.42], [4.81, 7.41, 24.82], [6.73, 8.67, 25.38], [6.73, 4.16, 25.7], [4.81, 5.44, 26.09], [4.81, 0.97, 26.7], [6.74, 2.27, 27.11], [6.74, 9.32, 27.68], [4.81, 10.61, 28.1], [4.81, 6.1, 28.31], [6.74, 7.31, 28.91], [10.58, 1.53, 2.09], [8.66, 0.33, 2.7], [8.66, 4.83, 2.9], [10.58, 3.54, 3.32], [10.58, 8.04, 3.89], [8.66, 6.74, 4.3], [8.66, 11.22, 4.91], [10.58, 9.93, 5.3], [10.58, 2.88, 5.62], [8.66, 1.63, 6.19], [8.65, 6.09, 6.57], [10.58, 4.79, 7.0], [10.58, 9.3, 7.54], [8.65, 8.02, 7.93], [8.66, 0.98, 8.47], [10.58, 11.23, 8.9], [10.58, 4.14, 9.27], [8.66, 2.88, 9.86], [8.65, 7.39, 10.18], [10.58, 6.12, 10.55], [10.58, 10.58, 11.18], [8.66, 9.27, 11.6], [8.66, 2.23, 12.16], [10.58, 0.94, 12.58], [10.56, 5.46, 12.76], [8.66, 4.24, 13.4], [8.67, 8.54, 13.85], [10.6, 7.26, 14.26], [10.6, 0.19, 14.83], [8.68, 10.4, 15.24], [8.66, 4.62, 15.77], [10.57, 5.94, 16.22], [10.6, 1.52, 16.78], [8.66, 2.76, 17.16], [8.66, 10.02, 17.6], [10.58, 11.22, 18.21], [10.58, 6.73, 18.44], [8.65, 8.02, 18.85], [8.66, 3.51, 19.41], [10.57, 4.82, 19.85], [10.58, 0.33, 20.44], [8.66, 1.61, 20.82], [8.65, 8.66, 21.15], [10.58, 9.91, 21.71], [10.58, 5.47, 22.12], [8.65, 6.76, 22.55], [8.66, 2.24, 23.06], [10.58, 3.53, 23.47], [10.58, 10.56, 23.99], [8.66, 0.32, 24.43], [8.65, 7.41, 24.82], [10.58, 8.66, 25.38], [10.58, 4.16, 25.71], [8.66, 5.44, 26.09], [8.66, 0.97, 26.7], [10.58, 2.27, 27.11], [10.58, 9.32, 27.68], [8.66, 10.61, 28.1], [8.66, 6.1, 28.31], [10.58, 7.31, 28.91], [0.96, 3.73, 14.66]], "top_of_the_easiest_route_A": [[2.89, 6.93, 0.26], [0.96, 5.62, 0.68], [0.96, 10.05, 1.24], [2.89, 8.79, 1.65], [2.89, 3.01, 29.35], [0.96, 4.27, 29.76], [0.96, 11.39, 30.32], [2.89, 1.16, 30.74], [6.74, 6.93, 0.26], [4.81, 5.62, 0.68], [4.81, 10.05, 1.24], [6.74, 8.79, 1.65], [6.74, 3.01, 29.35], [4.81, 4.27, 29.76], [4.81, 11.39, 30.32], [6.74, 1.16, 30.74], [10.59, 6.93, 0.26], [8.66, 5.62, 0.68], [8.66, 10.05, 1.24], [10.59, 8.79, 1.65], [10.59, 3.01, 29.35], [8.66, 4.27, 29.76], [8.66, 11.39, 30.32], [10.59, 1.16, 30.74], [2.89, 1.53, 2.09], [0.96, 0.33, 2.7], [0.96, 4.83, 2.9], [2.89, 3.54, 3.33], [2.89, 8.04, 3.9], [0.96, 6.74, 4.31], [0.96, 11.22, 4.92], [2.89, 9.94, 5.31], [2.89, 2.88, 5.63], [0.96, 1.63, 6.19], [0.96, 6.09, 6.58], [2.89, 4.79, 7.01], [2.89, 9.3, 7.56], [0.96, 8.02, 7.95], [0.96, 0.98, 8.47], [2.89, 11.24, 8.92], [2.89, 4.15, 9.28], [0.95, 2.91, 9.83], [0.96, 7.38, 10.19], [2.89, 6.1, 10.58], [2.89, 10.57, 11.2], [0.96, 9.27, 11.61], [0.93, 2.26, 12.12], [2.89, 1.02, 12.48], [2.89, 5.42, 12.79], [0.96, 4.23, 13.4], [0.94, 8.46, 13.82], [2.89, 7.24, 14.24], [2.88, 0.59, 14.76], [1.04, 10.24, 15.29], [0.96, 4.61, 15.77], [2.89, 5.92, 16.18], [2.89, 1.58, 16.84], [0.94, 2.79, 17.2], [0.95, 9.99, 17.63], [2.89, 11.2, 18.18], [2.89, 6.71, 18.41], [0.96, 7.99, 18.86], [0.95, 3.52, 19.43], [2.89, 4.81, 19.83], [2.89, 0.33, 20.41], [0.96, 1.61, 20.81], [0.96, 8.65, 21.15], [2.89, 9.92, 21.69], [2.89, 5.46, 22.1], [0.96, 6.75, 22.54], [0.96, 2.24, 23.06], [2.89, 3.52, 23.45], [2.89, 10.57, 23.98], [0.96, 0.31, 24.42], [0.96, 7.4, 24.82], [2.89, 8.66, 25.37], [2.89, 4.16, 25.7], [0.96, 5.44, 26.09], [0.96, 0.97, 26.69], [2.89, 2.27, 27.11], [2.89, 9.32, 27.67], [0.96, 10.61, 28.1], [0.96, 6.1, 28.3], [2.89, 7.31, 28.91], [6.74, 1.53, 2.1], [4.81, 0.33, 2.7], [4.81, 4.83, 2.9], [6.74, 3.54, 3.33], [6.74, 8.05, 3.89], [4.81, 6.74, 4.31], [4.81, 11.22, 4.92], [6.74, 9.93, 5.3], [6.74, 2.88, 5.63], [4.81, 1.63, 6.19], [4.82, 6.09, 6.58], [6.74, 4.8, 7.01], [6.74, 9.3, 7.55], [4.81, 8.02, 7.95], [4.81, 0.98, 8.47], [6.74, 11.23, 8.91], [6.75, 4.15, 9.29], [4.82, 2.91, 9.83], [4.81, 7.38, 10.19], [6.74, 6.1, 10.58], [6.74, 10.57, 11.18], [4.82, 9.27, 11.61], [4.84, 2.26, 12.12], [6.72, 0.92, 12.6], [6.75, 5.43, 12.8], [4.82, 4.23, 13.4], [4.84, 8.47, 13.82], [6.77, 7.25, 14.26], [6.63, 0.12, 14.83], [4.74, 10.25, 15.29], [4.82, 4.61, 15.77], [6.74, 5.92, 16.19], [6.72, 1.48, 16.74], [4.84, 2.79, 17.2], [4.83, 10.0, 17.63], [6.74, 11.21, 18.2], [6.74, 6.71, 18.41], [4.81, 7.99, 18.86], [4.82, 3.52, 19.43], [6.75, 4.81, 19.82], [6.74, 0.32, 20.42], [4.82, 1.61, 20.81], [4.81, 8.65, 21.15], [6.74, 9.91, 21.7], [6.74, 5.46, 22.1], [4.82, 6.75, 22.54], [4.81, 2.24, 23.06], [6.74, 3.52, 23.45], [6.74, 10.56, 23.98], [4.81, 0.31, 24.42], [4.81, 7.4, 24.82], [6.74, 8.66, 25.37], [6.74, 4.16, 25.7], [4.81, 5.44, 26.09], [4.81, 0.97, 26.69], [6.74, 2.27, 27.11], [6.74, 9.32, 27.68], [4.81, 10.61, 28.1], [4.81, 6.1, 28.3], [6.74, 7.31, 28.91], [10.59, 1.53, 2.1], [8.66, 0.33, 2.7], [8.66, 4.83, 2.9], [10.59, 3.54, 3.33], [10.59, 8.05, 3.89], [8.66, 6.74, 4.3], [8.66, 11.22, 4.92], [10.59, 9.93, 5.3], [10.59, 2.88, 5.63], [8.66, 1.63, 6.2], [8.66, 6.1, 6.57], [10.58, 4.8, 7.01], [10.59, 9.3, 7.55], [8.66, 8.02, 7.95], [8.66, 0.98, 8.48], [10.59, 11.23, 8.91], [10.57, 4.15, 9.29], [8.66, 2.87, 9.88], [8.66, 7.39, 10.19], [10.58, 6.1, 10.58], [10.59, 10.57, 11.18], [8.66, 9.27, 11.61], [8.66, 2.19, 12.19], [10.61, 0.92, 12.6], [10.57, 5.43, 12.8], [8.66, 4.21, 13.41], [8.66, 8.55, 13.86], [10.56, 7.25, 14.26], [10.7, 0.12, 14.83], [8.66, 10.42, 15.24], [8.66, 4.59, 15.77], [10.58, 5.92, 16.19], [10.61, 1.48, 16.74], [8.66, 2.72, 17.14], [8.66, 10.01, 17.58], [10.58, 11.21, 18.2], [10.58, 6.71, 18.41], [8.66, 8.01, 18.83], [8.66, 3.49, 19.39], [10.57, 4.81, 19.83], [10.59, 0.32, 20.42], [8.66, 1.61, 20.81], [8.66, 8.66, 21.14], [10.59, 9.91, 21.7], [10.58, 5.46, 22.1], [8.66, 6.76, 22.54], [8.66, 2.24, 23.05], [10.59, 3.52, 23.45], [10.59, 10.56, 23.98], [8.66, 0.31, 24.42], [8.66, 7.41, 24.82], [10.59, 8.66, 25.37], [10.59, 4.16, 25.7], [8.66, 5.44, 26.09], [8.66, 0.97, 26.69], [10.59, 2.27, 27.11], [10.59, 9.32, 27.68], [8.66, 10.61, 28.1], [8.66, 6.1, 28.3], [10.59, 7.31, 28.91], [2.89, 10.44, 15.06]]}, "run_times": ["search for forms and paths on the learned potential PET-MAD, 3 runs (205 to 217 atoms): 46 to 3,330 s each on 16 vCPUs (AMD EPYC, AMD EPYC 9755, Intel Xeon).", "r²SCAN relaxations of forms, paths and saddles in the DFT code, 26 runs (205 atoms): 21 to 725 s each on one H100.", "search for forms and paths on the learned potential PET-MAD, 25 runs (205 to 217 atoms): 3 to 5,142 s each on 8 vCPUs (AMD EPYC, AMD EPYC 9755, Intel Xeon).", "force constants on the learned potential PET-MAD, from which DFT's optimiser starts, 8 runs (205 atoms): 62 to 356 s each on 8 vCPUs (AMD EPYC, AMD EPYC 9755, Intel Xeon).", "r²SCAN single point, with a search for lower electronic states, in the DFT code, 15 runs (205 to 217 atoms): 18 to 111 s each on one H100.", "HSE06 stresses of the perfect crystal, for its lattice, in the DFT code (2 atoms): 7 s on 16 vCPUs (AMD EPYC).", "HSE06 single point, with a search for lower electronic states, in the DFT code, 6 runs (205 to 217 atoms): 47 to 259 s each on one H100.", "r²SCAN electronic permittivity of the perfect crystal (2 atoms): 3 s on 16 vCPUs (AMD EPYC).", "DD-PBE0 stresses of the perfect crystal, for its lattice, in the DFT code (2 atoms): 12 s on 16 vCPUs (AMD EPYC).", "DD-PBE0 single point, with a search for lower electronic states, in the DFT code, 6 runs (205 to 217 atoms): 56 to 104 s each on one H100.", "PBEsol stresses of the perfect crystal, for its lattice, in the DFT code (2 atoms): 3 s on 16 vCPUs (AMD EPYC).", "PBEsol single point, with a search for lower electronic states, in the DFT code, 7 runs (205 to 217 atoms): 14 to 28 s each on one H100.", "r²SCAN single point, with a search for lower electronic states, in the DFT code (204 atoms): 547 s on 16 vCPUs (AMD EPYC 9755).", "HSE06 single point, with a search for lower electronic states, in the DFT code (204 atoms): 2,239 s on 32 vCPUs (AMD EPYC 9755).", "DD-PBE0 single point, with a search for lower electronic states, in the DFT code (204 atoms): 2,679 s on 32 vCPUs (AMD EPYC 9755).", "PBEsol single point, with a search for lower electronic states, in the DFT code (204 atoms): 458 s on 16 vCPUs (Intel Xeon 6975P-C).", "r²SCAN band edges of the perfect crystal (2 atoms): 3 s on 16 vCPUs (AMD EPYC).", "HSE06 band edges of the perfect crystal (2 atoms): 4 s on 16 vCPUs (AMD EPYC).", "DD-PBE0 band edges of the perfect crystal (2 atoms): 6 s on 16 vCPUs (AMD EPYC).", "PBEsol band edges of the perfect crystal (2 atoms): 3 s on 16 vCPUs (AMD EPYC).", "r²SCAN relaxations of forms, paths and saddles in the DFT code, 6 runs (217 atoms): 401 to 16,465 s each on 16 vCPUs (AMD EPYC 9755, Intel Xeon 6975P-C, Intel Xeon Platinum 8488C).", "r²SCAN relaxations of forms, paths and saddles in the DFT code (217 atoms): 8,094 s on 32 vCPUs (AMD EPYC 9755).", "r²SCAN single point, with a search for lower electronic states, in the DFT code (216 atoms): 17 s on one H200.", "HSE06 single point, with a search for lower electronic states, in the DFT code (216 atoms): 42 s on one H200.", "DD-PBE0 single point, with a search for lower electronic states, in the DFT code (216 atoms): 54 s on one H200."]}